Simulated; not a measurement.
{"material": "A free film of tetragonal (P4₂/nmc) Hf0.5Zr0.5O2 with (100) faces, 8 layers of cations thick, at its crystal's own lattice, with 4 × (H2O taken up) on each face of the cell", "series": ["A free film of tetragonal (P4₂/nmc) Hf0.5Zr0.5O2 with (100) faces, 8 layers of cations thick, at its crystal's own lattice, with both faces ended alike. What changes is the ending.", "A free film of a compound in the phase tetragonal (P4₂/nmc) with (100) faces, 8 layers of cations thick, at its crystal's own lattice, with 4 × (H2O taken up) on each face of the cell. What changes is the compound.", "A free film of Hf0.5Zr0.5O2 with faces that come from the fluorite cube's {110}, 8 layers of cations thick, at its crystal's own lattice, with 4 × (H2O taken up) on each face of the cell. What changes is the phase and its face.", "A free film of tetragonal (P4₂/nmc) Hf0.5Zr0.5O2 with (100) faces, 8 layers of cations thick, at its crystal's own lattice, with n × (H2O taken up) on each face of the cell. What changes is the number n."], "method": "Plane-wave PAW DFT in VASP 6.6.1, with static nuclei and a 600 eV cutoff, on a neutral periodic film of Hf8Zr8O40H16 with 14 Å of vacuum and a dipole correction. It was cut from the crystal's r²SCAN+rVV10 structure (indexed on a cell of 3.580, 3.580 and 5.181 Å at 90.0°, 90.0° and 90.0°), with a face of 5.181 × 7.160 Å at 90.0°. Hf and Zr fill alternate planes, which cross the film. Energies are on a 2×1 k-mesh that is shifted off Γ. Levels are on a 2×2 one with Γ, which can miss a band's edge, and so are HSE06's energies, as differences from r²SCAN+rVV10's. One-shot HSE06 is HSE06's energy and levels on r²SCAN+rVV10's orbitals, without self-consistency. There is no vibrational energy, substrate or electrode. The learned potential PET-MAD, with an electrostatic term of ours, relaxed 1377 arrangements of a face on 2 cuts of the crystal, with the inside held, and then 64 whole films. It also relaxed 26 starts made from the forms that like films take at another thickness or strain, in a smaller cell or in a like compound, or from its own with Hf and Zr exchanged. With steps from PET-MAD, r²SCAN+rVV10 relaxed 7 structures, and this is the lowest that keeps the phase. The others ended +0.03, +0.05, +0.06, +0.08, +0.12 and -0.18 eV from it. No larger cell was searched, and no other phase unless this film or a like one fell into it. Every atom was free, with no symmetry. The other functionals' values are single points on that structure and on its crystal's. By our own marks, a film keeps its phase if at most a twentieth of its middle layers' bonds break, as few are new, and as vectors they lie within 0.3 Å of the crystal's on average, and keep 40% of the differences between their lengths. A bond that moves by over 1.2 Å counts as broken.", "known_errors": ["r²SCAN+rVV10's adsorption energies of water, with no vibrations, against 10 heats measured on oxides' powders: 39% off on average (our mark is 25%), and 10 are too large in size; the changes between them are 59% off (mark 50%), and 26 of 33 go the right way. This missed our marks.", "r²SCAN+rVV10's adsorption energies of water and ammonia, with no vibrations, against 6 from thermal desorption off single faces of TiO2 and MgO: 24% off on average (our mark is 25%), and 5 are too large in size; the changes between them are 40% off (mark 50%), and 6 of 6 go the right way. This met our marks.", "r²SCAN+rVV10's surface energies with water, against 7 measured on powders: 62% off on average (our mark is 25%), and 0 are too large in size; the changes between them are 92% off (mark 50%), and 13 of 17 go the right way. This missed our marks.", "The crystals' ionisation energies in HSE06, one-shot or self-consistent, against 9 from photoemission on oxides and GaN: 7% off on average (our mark is 10%), and 3 are too large in size; the changes between them are 71% off (mark 50%), and 24 of 27 go the right way. This missed our marks.", "A search with twice the effort, from another seed, found a lower form, by over 0.02 J/m², in 3 of 34 films with an ending or moved ions that keep their phase. The largest gain was 0.09 J/m², or 8% of their mean surface energy.", "The records give the forms so found, but a film with no such start may have missed as much.", "With hydrogen on the faces, the levels depend on which of several nearly tied arrangements is lowest. In 33 of our first 94 watered films with several forms, those within 0.1 eV of each other differed by over 0.5 eV in the vacuum's step, and by up to 1.9 eV, or 30% of an ionisation energy.", "In PBEsol, Quantum ESPRESSO's energies for each area differ from VASP's by 1.1% on average, in 82 of our bare films.", "On average over the 306 of our bare Hf0.5Zr0.5O2 films that had both, one-shot HSE06 differs from self-consistent HSE06 by 0.2% in the energy for each area, +0.05 eV (+0.6%) in the ionisation energy and +0.13 eV (+2.4%) in the gap."], "doubts": ["Some of these results are doubtful; see the notes after them."], "thickness_at_the_crystal's_density_nm": 1.43, "r²SCAN+rVV10_phase": "Of the 96 bonds that its middle has as cut, it has broken 0, and it has made 0 new. As vectors they lie 0.09 Å from the crystal's, and have 96% of the differences between their lengths. The coordination there is 6.7. So it keeps its phase. It is only metastable, as another film that was found lies 0.18 eV a cell (12 meV per cation) lower in r²SCAN+rVV10, at the same lattice. Of the 96 bonds that that one's middle has as cut, it has broken 4, and it has made 0 new. As vectors they lie 0.47 Å from the crystal's, and have -27% of the differences between their lengths. The coordination there is 6.6. So it has left its phase, as it was cut. Of the compound's crystals that we calculated, each turned and strained to fit, the nearest to its middle is tetragonal (P4₂/nmc), with the atoms a root-mean-square 0.20 Å off, and the next is polar orthorhombic (Pca2₁), at 0.45 Å. That is no close fit.", "energies": {"about": "The film's energy over that of its crystal and the gases, for the area of its two faces, so it's their mean. The cell takes up 8 H2O, as free molecules at 0 K.", "surface_energy_J_per_m2": {"r²SCAN+rVV10": -0.506, "r²SCAN": -0.524, "PBEsol": -0.579, "LDA": -0.934, "one-shot HSE06": -0.384}, "the_compound's_usual_phase": "monoclinic (P2₁/c)", "the_film's_energy_over_that_phase's_crystal_and_the_gases_meV_per_cation": {"r²SCAN+rVV10": -51.9, "r²SCAN": -37.8, "PBEsol": -61.0, "LDA": -185.9, "one-shot HSE06": 14.4}, "its_own_crystal's_part_of_that_meV_per_cation": {"r²SCAN+rVV10": 94.5, "r²SCAN": 113.7, "PBEsol": 106.7, "LDA": 84.5, "one-shot HSE06": 125.5}, "coverage": "10.78 × (H2O taken up) per nm²", "energy_of_the_change_from_the_bare_film_eV": {"for": "each (H2O taken up)", "r²SCAN+rVV10": -1.393, "r²SCAN": -1.256, "PBEsol": -1.232, "LDA": -1.601, "one-shot HSE06": -1.116, "methods_agree_on_the_sign": "yes"}}, "r²SCAN+rVV10_stress": {"about": "The film's stress beyond its crystal's, as the mean of its two faces. It's positive where a face would shrink, and x is along the cell's first axis.", "surface_stress_N_per_m": {"xx": -0.69, "yy": 2.55, "xy": -0.2}}, "levels_eV": {"the_top's_vacuum_over_the_bottom's": {"r²SCAN+rVV10": 0.0, "r²SCAN": 0.0, "PBEsol": 0.0, "LDA": 0.0}, "about_the_edges": "Against the vacuum beside each face. The film's own edges are its last filled and first empty levels, wherever in the film they lie. The crystal's edges are those of the bulk, placed by the mean potential at the middle layers' cations, so they leave out surface states and confinement.", "the_film's_own_edges": {"r²SCAN+rVV10": {"top": {"ionisation_energy": 7.34, "electron_affinity": 2.46}, "bottom": {"ionisation_energy": 7.34, "electron_affinity": 2.46}, "gap": 4.88}, "one-shot HSE06": {"top": {"ionisation_energy": 8.08, "electron_affinity": 1.96}, "bottom": {"ionisation_energy": 8.08, "electron_affinity": 1.96}, "gap": 6.12}}, "the_crystal's_edges": {"r²SCAN+rVV10": {"top": {"ionisation_energy": 7.37, "electron_affinity": 2.56}, "bottom": {"ionisation_energy": 7.37, "electron_affinity": 2.56}, "gap": 4.81}, "one-shot HSE06": {"top": {"ionisation_energy": 8.07, "electron_affinity": 2.06}, "bottom": {"ionisation_energy": 8.07, "electron_affinity": 2.06}, "gap": 6.01}}, "change_in_the_crystal's_ionisation_energy_from_the_bare_film_as_the_faces'_mean": {"r²SCAN+rVV10": 0.14, "one-shot HSE06": 0.14, "methods_agree_on_the_sign": "yes"}}, "r²SCAN+rVV10_structure": {"about": "Coordinations are Hoppe's effective ones, with their weighted bond lengths. An anion's charge is Bader's, with its hydrogens'. A face's anions are those down to 1.2 Å under its outer layer of cations.", "space_group_within_0.05_A": "P-1", "its_cut_leaves_two_like_faces": true, "the_crystal": {"coordination": 6.7, "bond_A": 2.15, "bader_charge_e": 2.68, "anions": ["8 O on 4 cations at 2.22 Å, -1.34 e"]}, "layers_of_cations_from_the_top": {"coordination": [6.0, 6.9, 6.7, 6.7, 6.7, 6.7, 6.9, 6.0], "bond_A": [2.111, 2.158, 2.151, 2.149, 2.149, 2.151, 2.158, 2.111], "bader_charge_e": [2.66, 2.69, 2.68, 2.68, 2.68, 2.68, 2.69, 2.66]}, "spacings_between_them_A": [1.599, 1.925, 1.697, 1.882, 1.697, 1.924, 1.6], "their_changes_from_the_crystal's_percent": [-10.6, 7.5, -5.2, 5.1, -5.2, 7.5, -10.6], "each_face's_anions_and_any_foreign_ones_inside": {"top": ["2 O on 3 cations at 2.08 Å, -1.30 e", "2 OH on 1 cation at 2.05 Å, -0.68 e", "2 OH on 3 cations at 2.31 Å, -0.70 e", "2 OH2 on 0 cations, +0.00 e"], "bottom": ["2 O on 3 cations at 2.09 Å, -1.30 e", "2 OH on 1 cation at 2.05 Å, -0.68 e", "2 OH on 3 cations at 2.31 Å, -0.70 e", "2 OH2 on 0 cations, +0.00 e"]}, "cell_A": [[5.181, 0.0, 0.0], [0.0, 7.16, 0.0], [0.0, 0.0, 31.8]], "fractional_positions": {"H": "0.6723 0.6667 0.7805; 0.6782 0.1637 0.7796; 0.0568 0.3632 0.7734; 0.0603 0.8623 0.7725; 0.3809 0.1413 0.7720; 0.3776 0.6418 0.7708; 0.6568 0.5184 0.7278; 0.6557 0.0092 0.7274; 0.8450 0.7414 0.2727; 0.8440 0.2320 0.2722; 0.1235 0.1090 0.2292; 0.1200 0.6092 0.2280; 0.4404 0.8884 0.2276; 0.4440 0.3873 0.2265; 0.8227 0.5868 0.2204; 0.8290 0.0839 0.2195", "O": "0.5441 0.0728 0.7736; 0.5423 0.5747 0.7733; 0.0486 0.2454 0.7588; 0.0551 0.7443 0.7579; 0.7568 0.5038 0.7008; 0.7556 0.9931 0.7006; 0.2510 0.5009 0.6936; 0.2474 0.9989 0.6929; 0.8218 0.2530 0.6417; 0.8193 0.7491 0.6414; 0.3260 0.7469 0.6393; 0.3295 0.2527 0.6393; 0.7091 0.4991 0.5852; 0.2148 0.0016 0.5848; 0.7162 0.0023 0.5845; 0.2067 0.4984 0.5831; 0.3059 0.7529 0.5285; 0.8032 0.2502 0.5283; 0.3028 0.2474 0.5281; 0.8046 0.7505 0.5278; 0.6956 0.0001 0.4722; 0.1974 0.5031 0.4719; 0.6969 0.5003 0.4717; 0.1943 0.9976 0.4715; 0.2934 0.2521 0.4169; 0.7841 0.7481 0.4155; 0.2855 0.7489 0.4152; 0.7910 0.2515 0.4148; 0.1711 0.4978 0.3607; 0.1745 0.0035 0.3607; 0.6812 0.0014 0.3587; 0.6788 0.4976 0.3583; 0.2531 0.7515 0.3071; 0.2497 0.2497 0.3064; 0.7450 0.7575 0.2994; 0.7439 0.2466 0.2992; 0.4455 0.0063 0.2421; 0.4522 0.5051 0.2412; 0.9588 0.1760 0.2267; 0.9567 0.6777 0.2264", "Zr": "0.0581 0.2504 0.6941; 0.5278 0.9989 0.6429; 0.0144 0.7499 0.5829; 0.5035 0.4997 0.5296; 0.9967 0.2508 0.4704; 0.4858 0.0006 0.4171; 0.9726 0.7516 0.3572; 0.4425 0.5002 0.3059", "Hf": "0.0542 0.7494 0.6935; 0.5342 0.5000 0.6441; 0.0118 0.2496 0.5830; 0.5065 0.0008 0.5296; 0.9937 0.7497 0.4704; 0.4885 0.5008 0.4169; 0.9665 0.2505 0.3559; 0.4463 0.0011 0.3065"}}, "notes_on_the_results": {"doubts": ["The bare film that its change counts from is only metastable, 0.30 J/m² over one that has left the phase, in r²SCAN+rVV10.", "No barrier towards the lower film was calculated, so this one may only rest on a shoulder on the way there.", "Some of its molecules are on no cation, and can turn at little cost, so its levels and the vacuum's step are those of just one of many nearly tied arrangements."]}, "run_times": ["a crystal's r²SCAN+rVV10 relaxation in VASP, with steps from PET-MAD, 6 runs (12 to 24 atoms): 246 to 776 s each on 16 vCPUs (AMD EPYC, Intel Xeon).", "a search of the faces with the learned potential PET-MAD, 6 runs (48 to 72 atoms): 225 to 1,014 s each on 16 vCPUs (AMD EPYC).", "a film's r²SCAN+rVV10 relaxation in VASP, with steps from PET-MAD, 13 runs (48 to 72 atoms): 523 to 2,118 s each on 16 vCPUs (AMD EPYC, Intel Xeon).", "relaxations with the learned potential PET-MAD, 8 runs (48 to 72 atoms): 67 to 144 s each on 8 vCPUs (AMD EPYC, Intel Xeon).", "a film's single points in VASP, in r²SCAN+rVV10, r²SCAN, PBEsol and the LDA, with Bader's charges by critic2, 2 runs (48 to 72 atoms): 648 to 985 s each on 16 vCPUs (AMD EPYC).", "a film's one-shot HSE06 single point in VASP, after one in r²SCAN+rVV10, 2 runs (48 to 72 atoms): 612 to 945 s each on 16 vCPUs (AMD EPYC).", "a crystal's single points in VASP, in r²SCAN+rVV10, r²SCAN, PBEsol and the LDA, with Bader's charges by critic2 (12 atoms): 167 s on 8 vCPUs (AMD EPYC).", "a crystal's one-shot HSE06 single point in VASP, after one in r²SCAN+rVV10, 3 runs (12 atoms): 121 to 210 s each on 8 vCPUs (AMD EPYC, Intel Xeon).", "a crystal's single points in VASP, in r²SCAN+rVV10, r²SCAN, PBEsol and the LDA, with Bader's charges by critic2, 2 runs (12 atoms): 173 to 322 s each on 16 vCPUs (AMD EPYC).", "a film's HSE06 single point in VASP, after one in r²SCAN+rVV10 (48 atoms): 4,348 s on 32 vCPUs (AMD EPYC).", "a crystal's HSE06 single point in VASP, after one in r²SCAN+rVV10 (12 atoms): 1,375 s on 32 vCPUs (AMD EPYC).", "a molecule's r²SCAN+rVV10 relaxation in VASP, and its single points in the other functionals (3 atoms): 457 s on 16 vCPUs (AMD EPYC)."]}